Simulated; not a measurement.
{"formula": "Ag2AlGeTe4", "space_group": "Pmn2_1", "property": "relaxed structure and formation energy", "method": {"name": "r²SCAN+rVV10", "program": "dft"}, "notes": ["A learned potential took the relaxation's first steps, and DFT finished it. No distortion of lower symmetry was looked for, except any that an order of spins or orbitals brings, so the crystal may be unstable against one.", "The values with spin–orbit coupling rest on a further run, with no atom moved. All the others leave it out.", "The hull is built from a list of measured and predicted phases of these elements, in the same method. Most of those were relaxed by a learned potential and then loosely by DFT, which in a few left the potential's cell as it was.", "In our tests the cohesive energies of 22 transition metals missed by 0.4 eV per atom on average, and a compound carries its elements' errors in proportion.", "The states at the Fermi level are averaged over about 0.1 eV.", "A label such as Te1 counts that element's sites, in the structure's order.", "The formation energy is relative to fcc Ag, fcc Al, diamond Ge and trigonal Te.", "Our list of phases has no other structure of this formula, so none was compared."], "values": {"formation_energy_eV_per_atom": -0.163, "energy_above_hull_meV_per_atom": 71, "cohesive_energy_eV_per_atom": 3.18, "band_gap_eV": 0.0, "states_at_fermi_level_per_eV_per_atom": 0.21, "unenhanced_sommerfeld_coefficient_mJ_per_K2_per_mol_of_atoms": 0.49, "density_g_per_cm3": 5.52, "volume_Å3_per_atom": 31.06, "magnetic_order": "none", "formation_energy_with_spin_orbit_eV_per_atom": -0.155, "band_gap_with_spin_orbit_eV": 0.0, "states_at_fermi_level_with_spin_orbit_per_eV_per_atom": 0.22, "dimensions_of_bonding": 3, "is_polar": true, "nearest_neighbours_Å": {"Al–Te": 2.6, "Ge–Te": 2.69, "Ag–Te": 2.74}, "neighbours": {"Ag": "4 Te (1 at 2.74, 2 at 2.76 and 1 at 2.81 Å) [AgTe₄ tetrahedron, angles 105 to 117°]", "Al": "4 Te (1 at 2.60, 2 at 2.62 and 1 at 2.63 Å) [AlTe₄ tetrahedron]", "Ge": "4 Te (1 at 2.69, 1 at 2.73 and 2 at 2.79 Å) [GeTe₄ tetrahedron, angles 106 to 117°]", "Te1": "1 Al at 2.60 Å, 1 Ge at 2.73 Å and 2 Ag at 2.76 Å", "Te2": "1 Al at 2.63 Å, 1 Ge at 2.69 Å and 2 Ag at 2.76 Å", "Te3": "1 Al at 2.62 Å, 2 Ag at 2.74 and 2.81 Å and 1 Ge at 2.79 Å"}, "lowest_mixture_of_other_formulas": [{"formula": "AgAlGeTe4", "space_group": "I-4", "share_of_atoms": 0.438, "formation_energy_eV_per_atom": -0.253, "structure_is_from": "our own calculations"}, {"formula": "AgAlTe2", "space_group": "I-42d", "share_of_atoms": 0.25, "formation_energy_eV_per_atom": -0.398, "structure_is_from": "the Materials Project"}, {"formula": "Ag2Te", "space_group": "P2_1/c", "share_of_atoms": 0.188, "formation_energy_eV_per_atom": -0.081, "structure_is_from": "the Materials Project"}, {"formula": "GeTe", "space_group": "R-3m", "share_of_atoms": 0.125, "formation_energy_eV_per_atom": -0.069, "structure_is_from": "Alexandria"}], "energy_above_that_mixture_meV_per_atom": 71}, "structure": {"cell": {"a": 8.956, "b": 7.656, "c": 7.248}, "sites": [["Ag", "4b", 0.2498, 0.185, 0], ["Al", "2a", 0, 0.6585, 0.0132], ["Ge", "2a", 0, 0.3278, 0.523], ["Te", "2a", 0, 0.3431, 0.1469], ["Te", "2a", 0, 0.6584, 0.6498], ["Te", "4b", 0.2337, 0.8368, 0.123]], "relaxed_in": "r²SCAN+rVV10", "before_relaxation": {"source": "a calculated one from the Alexandria database", "space_group": "Pmn2_1", "cell": {"a": 9.076, "b": 7.786, "c": 7.341}, "sites": [["Ag", "4b", 0.2498, 0.1818, 0], ["Al", "2a", 0, 0.6591, 0.0106], ["Ge", "2a", 0, 0.3311, 0.5187], ["Te", "2a", 0, 0.3443, 0.1409], ["Te", "2a", 0, 0.6608, 0.6475], ["Te", "4b", 0.2341, 0.8347, 0.1214]]}}, "notes_on_the_results": {"notes": ["Through its 4 Te, Ag shares corners with 4 Ag (Ag–Te–Ag 108 to 112°), 4 Al and 4 Ge. Through its 4 Te, Al shares corners with 8 Ag and 4 Ge. Through its 4 Te, Ge shares corners with 8 Ag and 4 Al.", "No lower state came from starting with parallel spins.", "Its electrons could fill whole bands, but these overlap the next by at least 1.29 eV."], "on_the_method": {"known_error": "On compounds with a large volume per atom in our tests, it missed measured formation enthalpies by 0.06 eV per atom and volumes by 1.7% on average. Its competing phases and elements may have used any of our builds. Put on one zero, their energies agreed within 0.13 meV per atom in nine of ten, but about one magnetic run in fifty ended in another state."}}, "run_times": {"relaxation_and_ground_state": ["The learned potential PET-MAD, first guess at the structure, which DFT may not use (16 atoms): 15 s on 4 vCPUs (Intel Xeon).", "r²SCAN+rVV10 single point, 2 runs (16 atoms): 26 s (72 k-points, light settings) and 47 s (24 k-points, spin-polarised) on 4 vCPUs (AMD EPYC).", "r²SCAN+rVV10 single point, 3 runs (16 atoms): from 15 s to 25 s (both of those: 72 k-points, spin-polarised, light settings) on 16 vCPUs, summing to 64 s.", "r²SCAN+rVV10 relaxation (16 atoms, 72 k-points, 6 steps): 32 s on 16 vCPUs (AMD EPYC).", "r²SCAN+rVV10 single point with band energies (16 atoms, 96 k-points, bands at 114 k-points): 39 s on 16 vCPUs (AMD EPYC).", "r²SCAN+rVV10 single point with density of states (16 atoms, 54 k-points, 432-point k-mesh for the density of states): 29 s on 16 vCPUs (AMD EPYC).", "r²SCAN+rVV10+SOC single point with density of states (16 atoms, 54 k-points, 432-point k-mesh for the density of states): 2.3 min on 16 vCPUs (AMD EPYC).", "Together these used 86 vCPU-minutes."]}}